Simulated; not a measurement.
{"formula": "Y2CoSn3", "space_group": "Cm", "property": "electric field gradients and quadrupole couplings", "method": {"name": "r²SCAN", "program": "dft", "known_error": "In our tests on 74 crystals, none a known magnet or with a U, 83 quadrupole couplings lay typically 10% from the measured ones, but small ones can be far off, and in four salts with nearly degenerate d orbitals Fe's Mössbauer splittings were mostly 1.6 to 3 times too large."}, "notes": ["The gradients are for atoms at rest. Vzz is the tensor's principal value of largest size. A coupling is the size of eQVzz/h, for the isotope's tabulated quadrupole moment Q (Stone, IAEA, INDC(NDS)-0833, 2021). A site's number counts its element's sites in the structure's order.", "Spin–orbit coupling is left out, which can move the gradients at and beside Sn. In our tests it moved some heavy elements' by next to nothing, and Bi's in Bi₂Se₃ by over half.", "The gradients are those of the magnetic state, whose order, uneven filling of the orbitals or slight distortion can give a site a gradient or an asymmetry that the structure's symmetry forbids. Where it makes a site's atoms differ, the largest is given. An NQR line leaves out the hyperfine field of that order, which would split it.", "The remaining notes are on the crystal's structure and ground state.", "r²SCAN puts the magnetic metals Cr, Fe and Co too low in energy beside many of their compounds, so one that has been made can seem unstable, most of all where that element is among its competing phases.", "r²SCAN can give a metal moments that are too large, or that the real one lacks, and can choose the wrong order."], "caution": "The crystal's structure or ground state is in some doubt; see the notes after the results.", "structure": {"cell": {"a": 10.975, "b": 4.546, "c": 7.25, "beta": 129.41}, "sites": [["Y", "2a", 0, 0, 0], ["Y", "2a", 0.1272, 0, 0.6022], ["Co", "2a", 0.3751, 0, 0.558], ["Sn", "2a", 0.3899, 0, 0.2083], ["Sn", "2a", 0.661, 0, 0.9183], ["Sn", "2a", 0.7509, 0, 0.4259]], "relaxed_in": "r²SCAN", "starting_structure": "a calculated one from the Alexandria database"}, "values": {"sites": {"Y1": {"Vzz_1e21_V_per_m2": -2.27, "asymmetry": 0.1}, "Y2": {"Vzz_1e21_V_per_m2": -5.33, "asymmetry": 0.26}, "Co": {"Vzz_1e21_V_per_m2": -2.03, "asymmetry": 0.76, "Vzz_axis": "at 20° to its shortest bond (to Sn)", "isotope": "59Co", "quadrupole_coupling_size_MHz": 20.6, "highest_NQR_line_MHz": 4.14}, "Sn1": {"Vzz_1e21_V_per_m2": -13.7, "asymmetry": 0.43}, "Sn2": {"Vzz_1e21_V_per_m2": -6.73, "asymmetry": 0.28}, "Sn3": {"Vzz_1e21_V_per_m2": -24.1, "asymmetry": 0.7}}}, "ground_state": {"method": "r²SCAN", "program": "dft", "energy_above_hull_meV_per_atom": 120, "magnetic_order": "antiferromagnetic"}, "notes_on_the_results": {"notes": ["By Löwdin's projections, Co's d orbitals hold 7.97 electrons, and dxy + dx²−y² − (dxz + dyz)/2 − dz² is −0.03, with z along the axis of Vzz. These counts move charge from anions to cations, so they compare only between sites with like neighbours, and to about 0.03 electron. A positive imbalance makes Vzz more positive, but uneven p orbitals, which aren't counted, often outweigh it.", "At Y1, Y2, Sn1, Sn2 and Sn3, a coarser mesh of k-points may change the gradient by up to a quarter, or by 0.04 × 10²¹ V/m² where it is small.", "The remaining notes are on the crystal's structure and ground state.", "In its magnetic order, a distortion strains the crystal by up to 0.3%, which is averaged out in the structure that is given."]}, "run_times": {"this_property": ["r²SCAN single point with electric field gradients, 2 runs (12 atoms, spin-polarised): 5.2 min (336 k-points) and 6.1 min (756 k-points) on 16 vCPUs (AMD EPYC).", "r²SCAN single point (12 atoms, 360 k-points, spin-polarised): 9.4 min on 16 vCPUs (Intel Xeon).", "Together these used 5.5 vCPU-hours."]}}